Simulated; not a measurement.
{"formula": "Zr4Mn3Rh", "space_group": "Pmmm", "property": "relaxed structure and formation energy", "method": {"name": "r²SCAN", "program": "dft", "known_error": "On magnetic metals in our tests, it missed measured formation enthalpies by 0.08 eV per atom and volumes by 2% on average. Its competing phases and elements may have used any of our builds. Put on one zero, their energies agreed within 0.13 meV per atom in nine of ten, but about one magnetic run in fifty ended in another state."}, "notes": ["A learned potential took the relaxation's first steps, and DFT finished it. No distortion of lower symmetry was looked for, except any that an order of spins or orbitals brings, so the crystal may be unstable against one.", "The hull is built from a list of measured and predicted phases of these elements, in the same method. Most of those were relaxed by a learned potential and then loosely by DFT, which in a few left the potential's cell as it was.", "In our tests the cohesive energies of 22 transition metals missed by 0.4 eV per atom on average, and a compound carries its elements' errors in proportion.", "The states at the Fermi level are averaged over about 0.1 eV.", "A label such as Zr1 counts that element's sites, in the structure's order.", "The formation energy is relative to ω-Zr (lower in r²SCAN than its usual form), antiferromagnetic δ-Mn (lower in r²SCAN than its usual form) and fcc Rh.", "Our list of phases has no other structure of this formula, so none was compared.", "r²SCAN can give a metal moments that are too large, or that the real one lacks, and can choose the wrong order.", "r²SCAN's large moments on Mn made several metals' volumes over 5% too large in our tests."], "structure": {"cell": {"a": 3.259, "b": 4.701, "c": 9.527}, "sites": [["Zr", "1a", 0, 0, 0], ["Zr", "1c", 0, 0, 0.5], ["Zr", "2r", 0, 0.5, 0.2538], ["Mn", "1f", 0.5, 0.5, 0], ["Mn", "2s", 0.5, 0, 0.2474], ["Rh", "1h", 0.5, 0.5, 0.5]], "relaxed_in": "r²SCAN", "before_relaxation": {"source": "a guess, made by putting other elements into a known structure and scaling its cell", "space_group": "Pmmm", "cell": {"a": 3.202, "b": 4.589, "c": 8.978}, "sites": [["Zr", "1a", 0, 0, 0], ["Zr", "1c", 0, 0, 0.5], ["Zr", "2r", 0, 0.5, 0.2382], ["Mn", "1f", 0.5, 0.5, 0], ["Mn", "2s", 0.5, 0, 0.2491], ["Rh", "1h", 0.5, 0.5, 0.5]]}}, "values": {"formation_energy_eV_per_atom": -0.203, "energy_above_hull_meV_per_atom": 115, "cohesive_energy_eV_per_atom": 4.94, "band_gap_eV": 0.0, "states_at_fermi_level_per_eV_per_atom": 1.17, "unenhanced_sommerfeld_coefficient_mJ_per_K2_per_mol_of_atoms": 2.77, "density_g_per_cm3": 7.2, "volume_Å3_per_atom": 18.25, "magnetic_order": "ferrimagnetic", "kind_of_order_is_decided_in_this_method": true, "net_moment_μB_per_formula_unit": 6.88, "dimensions_of_bonding": 3, "is_polar": false, "nearest_neighbours_Å": {"Zr–Mn": 2.86, "Zr–Rh": 2.86}, "neighbours": {"Zr1": "8 Mn (4 at 2.86 and 4 at 2.87 Å) and 6 Zr (2 at 3.26 and 4 at 3.37 Å)", "Zr2": "4 Rh at 2.86 Å, 4 Mn at 2.91 Å and 6 Zr (2 at 3.26 and 4 at 3.32 Å)", "Zr3": "2 Rh at 2.86 Å, 6 Mn (4 at 2.86 and 2 at 2.92 Å) and 6 Zr (2 at 3.26, 2 at 3.32 and 2 at 3.37 Å)", "Mn1": "8 Zr (4 at 2.86 and 4 at 2.92 Å) and 6 Mn (2 at 3.26 and 4 at 3.33 Å)", "Mn2": "8 Zr (4 at 2.86, 2 at 2.87 and 2 at 2.91 Å), 4 Mn (2 at 3.26 and 2 at 3.33 Å) and 2 Rh at 3.36 Å", "Rh": "8 Zr at 2.86 Å, 2 Rh at 3.26 Å and 4 Mn at 3.36 Å"}, "lowest_mixture_of_other_formulas": [{"formula": "ZrMn2", "space_group": "P6_3/mmc", "share_of_atoms": 0.562, "formation_energy_eV_per_atom": -0.171, "structure_is_from": "the Materials Project"}, {"formula": "Zr7Rh3", "space_group": "P6_3mc", "share_of_atoms": 0.417, "formation_energy_eV_per_atom": -0.532, "structure_is_from": "Alexandria"}, {"formula": "Zr", "share_of_atoms": 0.021}], "energy_above_that_mixture_meV_per_atom": 115}, "run_times": {"relaxation_and_ground_state": ["The learned potential PET-OMat, first guess at the structure, which DFT may not use (8 atoms): 7 s on 4 vCPUs (AMD EPYC).", "r²SCAN single point, 2 runs (8 atoms, spin-polarised): 27 s (64 k-points) and 60 s (288 k-points, light settings) on 4 vCPUs (Intel Xeon).", "r²SCAN relaxation, 4 runs (spin-polarised): from 30 s (8 atoms, 288 k-points, 8 steps) to 61 s (16 atoms, 120 k-points, 8 steps) on 16 vCPUs (Intel Xeon), summing to 3.0 min.", "r²SCAN single point, 5 runs (8 atoms, spin-polarised, light settings): from 21 s to 29 s (both of those: 288 k-points) on 4 vCPUs (Intel Xeon), summing to 1.9 min.", "r²SCAN single point, 16 runs (spin-polarised): from 14 s (8 atoms, 616 k-points) to 94 s (16 atoms, 144 k-points, light settings) on 16 vCPUs (Intel Xeon), summing to 8.4 min.", "r²SCAN single point with band energies (8 atoms, 616 k-points, bands at 269 k-points, spin-polarised): 30 s on 16 vCPUs (Intel Xeon).", "Together these used 3.4 vCPU-hours."]}}